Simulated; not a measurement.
{"formula": "Sb8Se3S9", "space_group": "P-1", "property": "point defect", "of": {"defect": "Se on Sb's site", "site": ["Sb", "2i", 0.3606, 0.168, 0.473]}, "method": {"name": "r²SCAN+rVV10 supercell at one k-point, searched from several starting structures in PBEsol, corrected for its size, and set against HSE06's band edges", "program": "VASP 6.6.1, with our DFT code for the band edges and the permittivity, and pydefect 0.10.1 for the correction", "known_error": "This sort of defect wasn't checked systematically, but donors' levels deeper than 0.1 eV were 0.4 eV from measured ones on average, and anion vacancies' 0.6 eV; formation energies were 0.5 eV off for Schottky and Frenkel pairs, nearly all in halides, and a like calculation of neutral oxygen vacancies was 0.8 eV off."}, "notes": ["Charges from +1 to −1 were calculated, in a supercell of 80 atoms whose images lie 12.2 Å apart. There, at one mean-value k-point, away from Γ, VASP relaxed twelve defect structures with PBEsol, and then, with r²SCAN+rVV10, the best at each charge that the defect held. A relaxation stops, often at its first step in the second functional, once it is predicted to gain under 4 meV more in the first or 8 meV in the second, and that gain is counted. One that runs out of steps may have up to 50 meV left. The size correction (after Kumagai and Oba) uses a static permittivity of 12 to 106 by axis. Of three sites it is on the one that is lowest at a charge of +1, by 0.04 and 0.13 eV in PBEsol. Its other charges were started only there, and on another site its levels may differ. Of the eight sites that Sb has, only three were calculated.", "Only the nearest neighbours are listed, so longer bonds may be left out.", "The remaining notes are on the crystal's structure and ground state.", "The gap in r²SCAN+rVV10 is typically 20 to 30% too narrow, by our tests."], "values": {"host_band_gap_eV": 1.68, "stable_charges": [1, -1], "transition_levels": [{"charges": "+1/-1", "above_valence_band_eV": 0.54, "below_conduction_band_eV": 1.14}], "formation_energy_with_fermi_level_at_valence_band_top_eV": {"+1": 0.24, "-1": 1.31}, "formation_energy_with_fermi_level_in_mid_gap_eV": 0.47, "growth_for_these_energies": {"favours_the_defect": "most", "chemical_potentials_from_elements_at_0_K_eV": {"Se": -0.01, "Sb": -0.71}, "in_equilibrium_with": ["solid Sb₂S₃ from the Materials Project", "solid SbSe₂ (structure by analogy)"]}, "opposite_growth": {"chemical_potentials_from_elements_at_0_K_eV": {"Se": -0.48, "Sb": 0.0}, "in_equilibrium_with": ["elemental Sb", "solid Sb₂S₃ from the Materials Project"], "adds_to_formation_energy_eV": 1.18}}, "structure": {"cell": {"a": 7.746, "b": 11.295, "c": 12.222, "alpha": 90.31, "beta": 108.35, "gamma": 90}, "sites": [["Sb", "2i", 0.0511, 0.4671, 0.3536], ["Sb", "2i", 0.113, 0.3342, 0.9701], ["Sb", "2i", 0.1396, 0.8228, 0.5312], ["Sb", "2i", 0.2049, 0.96, 0.1508], ["Sb", "2i", 0.3083, 0.0334, 0.8532], ["Sb", "2i", 0.3606, 0.168, 0.473], ["Sb", "2i", 0.3928, 0.6721, 0.0293], ["Sb", "2i", 0.4448, 0.5336, 0.6462], ["Se", "2i", 0.0186, 0.1958, 0.7832], ["Se", "2i", 0.0961, 0.8691, 0.944], ["Se", "2i", 0.2711, 0.3048, 0.2863], ["S", "2i", 0.0633, 0.0613, 0.3783], ["S", "2i", 0.1461, 0.3757, 0.5458], ["S", "2i", 0.187, 0.5591, 0.1204], ["S", "2i", 0.2284, 0.6893, 0.7044], ["S", "2i", 0.3143, 0.4431, 0.8739], ["S", "2i", 0.3492, 0.6203, 0.4515], ["S", "2i", 0.3983, 0.1231, 0.0468], ["S", "2i", 0.4345, 0.9414, 0.6212], ["S", "2i", 0.4776, 0.8063, 0.2051]], "relaxed_in": "r²SCAN+rVV10", "starting_structure": "an ordered model of a disordered alloy, made by putting other elements into a structure from the Materials Project or the Crystallography Open Database and relaxing it with the learned potential PET-OMat"}, "ground_state": {"method": "r²SCAN+rVV10", "program": "our DFT code", "energy_above_hull_meV_per_atom": 4, "magnetic_order": "none"}, "notes_on_the_results": {"notes": ["Aligned by the mean electrostatic potential, HSE06's valence-band top lies 0.23 eV below r²SCAN+rVV10's, and its conduction-band bottom 0.16 eV above r²SCAN+rVV10's, whose gap is 1.29 eV with the supercell's settings. These values leave out spin–orbit coupling, which narrows the ground state's gap by 0.04 eV. Unless it is said below, a deep level stays put while those edges move, so its depth changes by that edge's shift.", "The level (+1/−1) takes more than one electron at once (negative U), and there the charge 0 lies 0.28 eV higher with its hole self-trapped (and its self-interaction taken out).", "At a charge of +1, it has 2 S at 2.21 Å and 1 Se at 2.42 Å, where Sb had 2 S at 2.54 Å and 1 Se at 2.67 Å, and lies 0.5 Å off the site. At a charge of −1, it has 2 S at 2.24 Å, where Sb had 2 S at 2.54 Å and 1 Se at 2.67 Å (of which 1 Se is now 3.62 Å away and 1 S is now 3.62 Å away), and lies 1.2 Å off the site.", "These energies put the crystal 4 meV per atom above its competing phases of other formulas, which is within the functional's error, so it is taken as level with them, which narrows the chemical potentials' range or fixes them.", "The following capture's numbers are only for information, and aren't settled, since one of its two states is never stable. At a charge of 0 the defect can capture an electron from the conduction-band bottom, which frees 1.42 eV. The atoms then move, by 7.2 amu^½ Å in mass-weighted distance, and give 0.44 eV to phonons, so the emission peaks at 0.98 eV. Of that relaxation, 0.11 eV is the correction for the cell's size, mostly for the ions' polarisation beyond it. The motion and its forces are only those within the cell. By the forces that set off that motion, the phonons' mean energy is 16 meV, and so the Huang–Rhys factor is 28. That makes the band 0.20 eV wide at half its height in the cold, and 0.36 eV at 300 K. The two states' parabolas cross 0.55 eV up, which is the classical barrier to capture without light. Any error in HSE06's gap passes into these energies. This capture is at the level (0/−1), 0.26 eV above the valence-band top and 1.42 eV below the conduction-band bottom. That isn't among the levels above, since the state at a charge of 0 misses being stable by 0.28 eV where it comes nearest. In that state the hole traps itself. 31% of its orbital is on one Se, with 14% on one S nearby. The Se's 2 bonds to S, of 2.24 Å, change by between −0.06 and +0.02 Å. The Se moves 0.60 Å relative to those neighbours. Another bond of 2.54 Å, between one S and one Sb, lengthens by 0.16 Å.", "With the Fermi level at the valence-band top, the formation energy is 1.05 eV at a charge of 0. By these runs that charge is never stable.", "With the Fermi level less than 0.37 eV below the conduction-band bottom its energy is below zero, so it would form until it had pushed the Fermi level back."]}, "run_times": {"this_property": ["Our DFT code, r²SCAN single point, 2 runs (40 atoms): 12 s (12 k-points) and 31 s (45 k-points) on 16 vCPUs (AMD EPYC).", "Our DFT code, r²SCAN single point with band energies, 6 runs (40 atoms): from 18 s (12 k-points, bands at 15 k-points) to 62 s (12 k-points, bands at 69 k-points) on 16 vCPUs (AMD EPYC), summing to 3.8 min.", "Our DFT code, HSE06 single point with band energies (40 atoms, 6 k-points, bands at 5 k-points): 7.8 min on 32 vCPUs (AMD EPYC).", "Our DFT code, r²SCAN DFPT Γ-point phonons, permittivity and Born charges with their ground state (40 atoms, 24 k-points, further k-points of its own for the field's response): 13 min on 16 vCPUs (AMD EPYC).", "Our DFT code, r²SCAN DFPT Γ-point phonons with their ground state (40 atoms, 90 k-points): 33 min on 16 vCPUs (AMD EPYC).", "pydefect, finite-size charge corrections, 20 runs: 2 to 6 s each on 4 vCPUs (AMD EPYC), summing to 69 s.", "Its runs, timed or not, include those on the perfect crystal, and any on an element, but not those behind its hull of competing phases."]}}